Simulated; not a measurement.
{"formula": "La2NiIr3Ge4", "space_group": "P-4m2", "property": "Bader charges", "method": {"name": "r²SCAN, with Bader's analysis of the density", "program": "our DFT code", "known_error": "In our tests on over 100 crystals, our DFT code's and VASP's mean charges of an element differed by 0.01 e in the median, and by about 0.3 e at most, in perchlorates, where our DFT code's match a calculation with all the electrons."}, "notes": ["Sites are numbered by element in the order of the structure's list, and are given only where an element's atoms differ by 0.05 e or more.", "A Bader charge is not an oxidation state: in a salt it's usually smaller, and in an alloy it also counts how the atoms share the space.", "Our own script averages the atoms' charges, and gives any maximum of the density on a bond between two like atoms of a non-metal or metalloid to those atoms.", "Electrons between the atoms, as in an electride, count as an atom's unless the density has a maximum there.", "The values leave out spin–orbit coupling."], "caution": "The crystal's structure or ground state is in some doubt; see the notes after the results.", "structure": {"cell": {"a": 4.29, "c": 10.066}, "sites": [["La", "2g", 0, 0.5, 0.2534], ["Ni", "1a", 0, 0, 0], ["Ir", "1b", 0.5, 0.5, 0], ["Ir", "2g", 0, 0.5, 0.6277], ["Ge", "1c", 0.5, 0.5, 0.5], ["Ge", "1d", 0, 0, 0.5], ["Ge", "2g", 0, 0.5, 0.8737]], "relaxed_in": "r²SCAN", "starting_structure": "a calculated one from the Alexandria database"}, "values": {"mean_charges_e": {"La": 1.62, "Ni": -0.11, "Ir": -1.23, "Ge": 0.14}, "charges_of_unlike_sites_e": {"Ir1": -1.07, "Ir2": -1.32, "Ge1": 0.28, "Ge2": 0.28, "Ge3": 0.0}, "mean_basin_volumes_Å3": {"La": 20.4, "Ni": 14.5, "Ir": 22.7, "Ge": 15.5}}, "ground_state": {"method": "r²SCAN", "program": "our DFT code", "energy_above_hull_meV_per_atom": 52, "magnetic_order": "antiferromagnetic", "kind_of_order_is_decided_in_this_method": false}, "notes_on_the_results": {"notes": ["The remaining notes are on the crystal's structure and ground state.", "The magnetic order is undecided, since the lowest states are too close to rank with confidence. DFT often gives a metal weak moments that the real one lacks, so this one's may not be real."]}, "run_times": {"this_property": ["Our DFT code, r²SCAN single point with Bader charges (20 atoms, 256 k-points, spin-polarised): 70 s on 16 vCPUs (AMD EPYC)."]}}